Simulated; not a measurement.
{"subject": "SiGe with C on 6.25% of the Si sites (1.5×10²¹ cm⁻³)", "series": ["Dopants on 6.25% of the Si sites of SiGe (1.5×10²¹ cm⁻³)", "C on Si in SiGe"], "host": {"name": "SiGe", "space_group": "F-43m", "conventional_vectors_ang": {"a": [5.547, 0.0, 0.0], "b": [0.0, 5.547, 0.0], "c": [0.0, 0.0, 5.547]}, "about": "Its lattice was relaxed beforehand in our DFT code, with r²SCAN. It's an ordered model of an alloy whose real crystals are usually disordered.", "conduction_edge_at": "0.83 of the way from Γ to X", "valence_edge_at": "Γ"}, "cell": {"about": "One neutral dopant in a periodic cell with the undoped lattice, so the dopants form an ordered array, all of them substitutional, with no pairs, clusters or compensating defects. It doesn't show whether so much can be dissolved, or how much of it would be active in a real sample. In particular, one neutral dopant can't form a negative DX centre by taking another's electron.", "formula": "Ge16Si15C", "nearest_dopants_apart_ang": 9.6, "vectors_ang": [[-5.547, 5.547, 5.547], [5.547, -5.547, 5.547], [5.547, 5.547, -5.547]]}, "structure": {"method": "r²SCAN in VASP 6.6.1 (our patched build), on a k-mesh of 3×3×3, through Γ, with our own optimiser. PBEsol first relaxed 6 starts with no symmetry in a cell of 64 atoms: the dopant on its site, with its neighbours moved out or in, with a bond broken in either of two ways, and shaken. r²SCAN then relaxed the lowest few there, each with the symmetry that it nearly had, and the best once more with no symmetry and a bond stretched. The lowest, and up to three others that might be lower at this concentration, were then relaxed in this cell. A form with less symmetry is taken only if it's lower by about 0.03 eV. In r²SCAN, a dopant whose valence differs from the replaced atom's began with a moment, and unless one is given lost it, or was lower without it. A hybrid's own relaxation, which wasn't run, might trap a carrier that this leaves free.", "site": "Si site, beside 4 Ge", "point_group": "-43m", "keeps_the_site's_symmetry": true, "dopant's_move_ang": 0.0, "bonds_ang": ["Ge 2.110", "Ge 2.110", "Ge 2.110", "Ge 2.110"], "the_replaced_atom's_bonds_ang": ["Ge 2.402", "Ge 2.402", "Ge 2.402", "Ge 2.402"], "atoms_near_the_dopant_ang": ["C 0.000 0.000 0.000", "Ge -1.218 1.218 1.218", "Ge -1.218 -1.218 -1.218", "Ge 1.218 1.218 -1.218", "Ge 1.218 -1.218 1.218", "Si -0.015 -2.720 2.720", "Si -0.015 2.720 -2.720", "Si -2.720 -0.015 2.720", "Si 2.720 2.720 0.014", "Si 2.720 0.014 2.720", "Si -2.720 2.720 -0.015", "Si 0.014 2.720 2.720", "Si 0.014 -2.720 -2.720", "Si 2.720 -0.015 -2.720", "Si 2.720 -2.720 -0.014", "Si -2.720 0.014 -2.720", "Si -2.720 -2.720 0.014"]}, "lattice_strain": {"method": "r²SCAN in VASP 6.6.1 (our patched build): the doped cell's stress, less the undoped cell's and corrected for the plane waves' cutoff and the forces left on its atoms, over the host's stiffness. This is the strain that would free the cell, to first order, averaged over the dopant's orientations. It includes the free carriers' own effect. The bands below are at the undoped lattice, and the gap's further change is the undoped host's under this strain, in r²SCAN.", "known_error": "Against measured lattices, for 17 dopants in Si, Ge, diamond, GaAs, GaSb and two oxides, the median error in the strain over the dopants' density was 0.25 Å³, or 9%, with every sign right, which passed our check. In those oxides, Nb's in SrTiO₃ was 1% too large, and Sn's in In₂O₃ 37% too small. It has no layered host.", "mean_linear_strain_percent": -1.025, "linear_strain_over_the_dopants'_density_ang3": -6.99, "gap's_further_change_eV": -0.047}, "bands": {"method": "Each method is a self-consistent run in VASP 6.6.1 (our patched build) on the structure above, with a Gaussian smearing of 0.08 eV and no spin–orbit coupling. Our own script unfolds its orbitals by projecting them on the host's Bloch states. A doped cell's band edge is where most of the weight of the host's edge state has gone, so the dopant's own states may lie in the gap beyond it. Where the dopant splits degenerate states, an edge or valley is the mean of those that fold onto one k-point of the cell. Changes are from the same cell with no dopant, and an edge's own shift is against the mean potential at the cores of the host's atoms beyond the dopant's neighbours. A share on an atom is that of the weight within all the atoms' spheres. Carriers count as free where over half of their orbital (or 35%, if that gives a whole number of them) lies on the host's few states nearest the edge, or nearly all on its nearest dozen, and the edge itself holds some. Two filled orbitals that share one such state evenly count as one. The plane waves reach 430 eV, with the PAW files C_GW, Ge_GW and Si_GW.", "known_error": "For 11 isovalent dopants in tetrahedral hosts and In₂O₃, HSE06's change of gap, with the lattice free, always had the measured sign, and a median error of 0.02 eV, or 18% (15 to 34% in the meta-GGAs). It missed our check on the differences between one host's dopants. In our tests on F in ZnO and Al in Si, a cutoff of 620 eV with finer grids moved the meta-GGAs' change of gap, Fermi level and mass by at most 1%. For Al in 54 atoms of Si, a finer k-mesh moved HSE06's by 3%, 1% and under 1%. The array's shape matters. For 147 dopants in two shapes of cell, scaled to one concentration, r²SCAN's change of gap differed by a median of 0.012 eV (28% of it), and for one in ten by over 0.04 eV, or more than its own size.", "HSE06, a screened hybrid": {"k_mesh": "2×2×2, shifted off Γ", "spin": "It was run without spin.", "outcome": "It gives no free carriers.", "undoped_gap_eV": 1.091, "gap_change_eV": 0.021, "conduction_edge": {"shift_eV": 0.009, "weight_kept_percent": 95, "on_the_dopant_percent": 3.3}, "valence_edge": {"shift_eV": -0.012, "weight_kept_percent": 94, "on_the_dopant_percent": 2.8}, "gap_between_the_cell's_filled_and_empty_bands_at_the_k_points_run_eV": 0.836, "next_valleys": [{"band": "conduction", "at": "L", "from_the_edge_when_undoped_eV": 0.426, "change_eV": null}], "conduction_band_at_the_level_that_one_electron_for_each_dopant_would_reach": {"slope_over_the_undoped_band's": 0.93, "at_each_pair_of_k_points": [0.88, 0.92, 0.94, 0.95], "with_only_the_seven_nearest_put_down_to_the_array": 0.9, "with_the_array's_own_slowing": 0.85, "weight_kept_percent": 81, "on_the_dopant_percent": 5.4, "mostly_in_its_shell": "s", "on_the_replaced_atom_when_undoped_percent": 3.0}, "notes": ["The cell's own gap is narrower than that between these edges, since other states lie between them."]}, "r²SCAN, a meta-GGA": {"k_mesh": "6×6×6, shifted off Γ", "spin": "It was run without spin.", "outcome": "It gives no free carriers.", "undoped_gap_eV": 0.774, "gap_change_eV": 0.015, "conduction_edge": {"shift_eV": 0.001, "weight_kept_percent": 94, "on_the_dopant_percent": 3.9}, "valence_edge": {"shift_eV": -0.014, "weight_kept_percent": 94, "on_the_dopant_percent": 3.0}, "gap_between_the_cell's_filled_and_empty_bands_at_the_k_points_run_eV": 0.482, "next_valleys": [{"band": "conduction", "at": "L", "from_the_edge_when_undoped_eV": 0.421, "change_eV": null}], "conduction_band_at_the_level_that_one_electron_for_each_dopant_would_reach": {"slope_over_the_undoped_band's": 0.91, "at_each_pair_of_k_points": [0.83, 0.9, 0.93, 0.95], "with_only_the_seven_nearest_put_down_to_the_array": 0.88, "with_the_array's_own_slowing": 0.8, "weight_kept_percent": 76, "on_the_dopant_percent": 6.4, "mostly_in_its_shell": "s", "on_the_replaced_atom_when_undoped_percent": 3.0}, "notes": ["The cell's own gap is narrower than that between these edges, since other states lie between them."]}, "TASK, a meta-GGA made for band gaps": {"k_mesh": "6×6×6, shifted off Γ", "spin": "It was run without spin.", "outcome": "It gives no free carriers.", "undoped_gap_eV": 1.106, "gap_change_eV": 0.008, "conduction_edge": {"shift_eV": -0.004, "weight_kept_percent": 93, "on_the_dopant_percent": 4.5}, "valence_edge": {"shift_eV": -0.012, "weight_kept_percent": 95, "on_the_dopant_percent": 3.0}, "gap_between_the_cell's_filled_and_empty_bands_at_the_k_points_run_eV": 0.78, "next_valleys": [{"band": "conduction", "at": "L", "from_the_edge_when_undoped_eV": 0.541, "change_eV": null}], "conduction_band_at_the_level_that_one_electron_for_each_dopant_would_reach": {"slope_over_the_undoped_band's": 0.91, "at_each_pair_of_k_points": [0.86, 0.92, 0.94], "with_only_the_seven_nearest_put_down_to_the_array": 0.88, "with_the_array's_own_slowing": 0.8, "weight_kept_percent": 78, "on_the_dopant_percent": 5.9, "mostly_in_its_shell": "s", "on_the_replaced_atom_when_undoped_percent": 3.0}, "notes": ["The cell's own gap is narrower than that between these edges, since other states lie between them."]}, "LAK, a meta-GGA made for gaps and bonding": {"k_mesh": "6×6×6, shifted off Γ", "spin": "It was run without spin.", "outcome": "It gives no free carriers.", "undoped_gap_eV": 1.112, "gap_change_eV": 0.011, "conduction_edge": {"shift_eV": -0.001, "weight_kept_percent": 93, "on_the_dopant_percent": 4.1}, "valence_edge": {"shift_eV": -0.012, "weight_kept_percent": 94, "on_the_dopant_percent": 2.8}, "gap_between_the_cell's_filled_and_empty_bands_at_the_k_points_run_eV": 0.819, "next_valleys": [{"band": "conduction", "at": "L", "from_the_edge_when_undoped_eV": 0.451, "change_eV": null}], "conduction_band_at_the_level_that_one_electron_for_each_dopant_would_reach": {"slope_over_the_undoped_band's": 0.9, "at_each_pair_of_k_points": [0.79, 0.88, 0.93, 0.94], "with_only_the_seven_nearest_put_down_to_the_array": 0.86, "with_the_array's_own_slowing": 0.77, "weight_kept_percent": 72, "on_the_dopant_percent": 6.8, "mostly_in_its_shell": "s", "on_the_replaced_atom_when_undoped_percent": 3.0}, "notes": ["The cell's own gap is narrower than that between these edges, since other states lie between them."]}, "agreement": "The methods agree on the number of free carriers. At the undoped lattice the gap widens in HSE06, r²SCAN and LAK, and changes by no more than 0.01 eV in TASK."}, "run_times": ["PBEsol relaxation of a doped cell in VASP, 6 runs (64 atoms): 257 to 593 s each on 8 vCPUs (AMD EPYC).", "r²SCAN relaxation of a doped cell in VASP (64 atoms): 502 s on 16 vCPUs (AMD EPYC).", "r²SCAN relaxation of a doped cell in VASP (64 atoms): 965 s on 32 vCPUs (AMD EPYC).", "r²SCAN relaxation of a doped cell in VASP (32 atoms): 340 s on 8 vCPUs (AMD EPYC).", "r²SCAN stress of the doped cell in VASP (32 atoms): 679 s on 8 vCPUs (AMD EPYC).", "r²SCAN stress of the undoped cell in VASP (32 atoms): 654 s on 8 vCPUs (AMD EPYC).", "r²SCAN bands of the doped cell in VASP (32 atoms): 412 s on 16 vCPUs (AMD EPYC).", "r²SCAN bands of the undoped cell in VASP (32 atoms): 226 s on 16 vCPUs (Intel Xeon).", "TASK bands of the doped cell in VASP (32 atoms): 383 s on 16 vCPUs (AMD EPYC).", "TASK bands of the undoped cell in VASP (32 atoms): 378 s on 16 vCPUs (Intel Xeon).", "LAK bands of the doped cell in VASP (32 atoms): 343 s on 16 vCPUs (AMD EPYC).", "LAK bands of the undoped cell in VASP (32 atoms): 258 s on 16 vCPUs (AMD EPYC).", "HSE06 bands of the doped cell in VASP (32 atoms): 640 s on 16 vCPUs (AMD EPYC).", "HSE06 bands of the undoped cell in VASP (32 atoms): 1,478 s on 16 vCPUs (Intel Xeon)."]}